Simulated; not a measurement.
{"material": "amorphous Fe₆₇B₂₁W₁₂", "nominal_atomic_percent": {"B": 21.0, "Fe": 67.0, "W": 12.0}, "how_its_cells_were_made": "The learned potential PET-OMat-S 1.0 cooled 4 melts of about 100 atoms (starting temperature 3100 to 3500 K) at 86 to 97 K/ps, with its pressure corrected to DFT's, to 45% of their starting temperature, and then to 300 K in a few ps. VASP, in r²SCAN at one k-point, with collinear spin from a ferromagnetic start, then relaxed each glass's atoms and volume at 0 K. So fast a quench leaves more disorder than a real glass has, and the composition may really crystallise or unmix.", "cell": "Number 3 of 4. One cell's values scatter about the glass's.", "atoms_in_the_cell": {"B": 20, "Fe": 65, "W": 12}, "structure": {"method": "A learned potential's quench, relaxed in r²SCAN by VASP.", "cubic_cell_side_angstrom": 10.231, "positions_angstrom": {"B": [[0.99, 0.57, 5.64], [9.09, 7.25, 2.57], [2.18, 7.4, 2.71], [3.01, 1.34, 2.24], [10.17, 1.49, 9.76], [7.19, 2.15, 3.46], [1.46, 3.09, 7.41], [6.37, 2.97, 4.8], [6.1, 9.39, 7.69], [6.19, 5.42, 9.03], [4.54, 0.44, 5.42], [5.7, 2.34, 8.41], [8.82, 9.54, 4.93], [8.28, 5.23, 6.98], [0.47, 10.0, 2.36], [2.21, 6.65, 8.66], [6.09, 5.91, 2.17], [0.54, 3.99, 1.24], [4.54, 0.76, 1.67], [8.51, 8.11, 8.49]], "Fe": [[6.0, 2.56, 1.52], [5.74, 6.85, 0.2], [1.92, 0.91, 3.85], [0.58, 6.33, 3.72], [0.39, 7.69, 9.01], [0.06, 4.73, 7.66], [2.59, 4.76, 7.72], [1.74, 4.49, 5.5], [3.56, 2.69, 0.84], [2.56, 3.24, 3.39], [1.42, 3.12, 9.55], [6.93, 0.79, 5.09], [9.09, 0.33, 1.0], [4.76, 8.8, 9.04], [7.08, 9.36, 9.58], [2.69, 9.69, 5.91], [0.91, 9.72, 0.05], [8.7, 7.46, 4.72], [4.99, 9.05, 1.09], [9.22, 10.13, 8.71], [8.74, 8.13, 0.47], [9.6, 5.07, 5.37], [6.32, 4.06, 3.19], [9.34, 3.66, 9.99], [5.47, 2.29, 6.39], [7.17, 1.06, 7.66], [8.27, 3.0, 5.71], [4.36, 0.5, 7.59], [2.96, 5.65, 3.86], [9.46, 2.4, 7.99], [7.17, 4.77, 0.79], [4.44, 4.63, 2.0], [2.59, 9.45, 2.11], [3.11, 0.38, 10.09], [3.54, 2.56, 8.55], [0.17, 3.82, 3.37], [9.34, 6.98, 6.9], [4.1, 6.07, 6.05], [7.36, 3.78, 8.12], [5.43, 3.68, 9.87], [4.25, 6.65, 8.35], [3.4, 5.01, 9.95], [6.72, 4.87, 5.69], [5.0, 4.38, 7.55], [0.58, 7.87, 1.61], [1.99, 5.43, 1.75], [9.24, 0.77, 6.29], [4.77, 9.41, 3.59], [9.56, 5.64, 1.34], [6.95, 7.78, 2.22], [4.45, 4.05, 4.9], [7.65, 1.92, 9.92], [2.54, 8.77, 8.18], [7.86, 9.1, 6.76], [5.39, 0.96, 9.94], [2.78, 7.71, 0.25], [4.2, 7.1, 2.19], [8.5, 2.98, 1.96], [6.77, 8.73, 4.61], [0.94, 5.51, 9.85], [0.23, 9.04, 6.76], [0.42, 2.6, 5.62], [3.14, 7.86, 4.47], [4.77, 8.53, 6.3], [8.79, 9.17, 2.91]], "W": [[0.8, 8.83, 4.25], [8.18, 5.41, 3.38], [4.74, 1.83, 3.68], [9.39, 1.22, 3.69], [1.42, 0.9, 7.89], [0.95, 1.83, 1.54], [1.7, 6.95, 6.46], [2.95, 2.14, 5.95], [6.63, 6.93, 7.41], [5.62, 6.61, 4.24], [6.84, 0.33, 2.16], [8.43, 5.98, 9.18]]}}, "density": {"method": "The volume that VASP's r²SCAN gave after the learned potential's quench.", "known_error": "Against 31 measured amorphous metals it was 3% high on average, and its root-mean-square error in a change was 9%.", "g_per_cm3": 9.38}}